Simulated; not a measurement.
{"material": "amorphous Hf₅₉Y₂₇Al₉La₅ oxynitride with 12% N", "family": "amorphous high-κ oxides", "design": {"base": "Hf", "second": "Al", "second_percent": 9, "third": "Y", "third_percent": 27, "fourth": "La", "fourth_percent": 5, "nitrogen": 12}, "nominal_atomic_percent": {"Al": 3.34, "Hf": 21.91, "La": 1.86, "N": 7.54, "O": 55.33, "Y": 10.02}, "method": "One cell of this glass, which learned potentials quenched from the melt and DFT then relaxed. One cell's values scatter about the glass's. Springs kept the hot anions from pairing. So fast a quench leaves more disorder than a real glass has, and the composition may really crystallise or unmix. VASP then calculated the cells in r²SCAN+rVV10 at one k-point, without spin. A cell counts as relaxed if no force is over 0.15 eV/Å. A learned potential proposes how the ions follow a strain or a field, and directions in which it slides are pinned. That can leave one cell's modulus a fifth too high. The moduli are Voigt's averages, an upper bound. Neighbours are counted within 1.32 times the cation's usual distance to its three nearest anions, and their means are over the cations. The mean bond length averages each kind of bond's median. The formation energy is from the elements' crystals and molecules, whose runs had their own cutoff and k-meshes, with no correction. The electrons' responses are plain r²SCAN's. The spectrum is of independent electrons on a finer mesh, with the empty bands raised by HSE06's shift. Tauc's line is fitted where α is 30,000 to 200,000 per cm, and no gap is given where it ends well below the cells' lowest transitions. The index is at 633 nm, from ε∞ in a finite field, with that spectrum's dispersion.", "check_against_measurements": {"summary": "Against measurements on dense films and bulk glasses of oxides and oxynitrides, this method's mean error, and its root-mean-square error in a change, were: density 1% low and 5% (45 cases); Young's modulus 18% low and 21% (29 cases); index 1% high and 3% (34 cases); dielectric constant κ 3% low and 37% (76 cases); Tauc gap 13% low and 23% (31 cases, and 1 with no value). Over amorphous materials of all sorts, they were 1% high and 2% for 50 bond lengths, and 1% high and 13% for 53 coordination numbers. No formation energy or thermal conductivity was compared.", "properties": {"density": {"bar": "met", "least_change_taken_as_resolved": "12%"}, "Young's modulus": {"bar": "missed, with an error in a change of 21% (23% among films), against a bar of 11% and 64% for predicting no change", "least_change_taken_as_resolved": "26%"}, "refractive index": {"bar": "missed, with an error in a change of 4.1% among films, against a bar of 3.5% and 19% for predicting no change", "least_change_taken_as_resolved": "7%"}, "dielectric constant κ": {"bar": "missed, with an error in a change of 37% (45% among films), against a bar of 15% and 90% for predicting no change", "least_change_taken_as_resolved": "57%"}, "Tauc gap": {"bar": "missed, with an error in a change of 23%, against a bar of 9% and 39% for predicting no change", "least_change_taken_as_resolved": "26%"}, "mean bond length": {"bar": "missed, with an error in a change of 2.7% among films, against a bar of 2% and 22% for predicting no change", "least_change_taken_as_resolved": "4%"}, "mean coordination number": {"bar": "missed, with an error in a change of 13% (15% among films), against a bar of 10% and 69% for predicting no change", "least_change_taken_as_resolved": "17%"}}}, "atoms_in_the_cell": {"Al": 3, "Hf": 22, "La": 2, "N": 7, "O": 56, "Y": 10}, "density_g_per_cm3": 8.232, "youngs_modulus_gpa": 165.98, "mean_coordination": 6.622, "mean_bond_length_angstrom": 2.208, "formation_energy_ev_per_atom": -3.489, "bulk_modulus_gpa": 133.931, "shear_modulus_gpa": 64.162, "failures": [], "structure_from_the_learned_potential": {"cubic_cell_side_angstrom": 10.825, "positions_angstrom": {"Al": [[2.716, 2.18, 3.841], [3.194, 6.924, 7.823], [1.502, 1.521, 6.287]], "Hf": [[10.488, 0.896, 3.944], [0.006, 6.25, 0.906], [0.158, 4.205, 3.442], [7.063, 0.707, 6.342], [6.068, 8.845, 0.531], [4.002, 4.324, 8.46], [8.081, 0.304, 9.98], [8.001, 2.849, 4.432], [5.012, 3.505, 2.744], [9.005, 2.661, 7.538], [2.889, 8.002, 10.461], [6.176, 3.032, 10.363], [2.831, 5.52, 5.303], [0.873, 0.898, 9.278], [5.227, 5.736, 0.273], [5.957, 4.892, 6.169], [1.136, 8.312, 3.775], [4.649, 10.787, 4.322], [7.386, 8.87, 3.903], [2.24, 3.097, 0.618], [9.952, 9.407, 1.423], [10.693, 8.37, 9.354]], "La": [[4.43, 0.321, 9.103], [6.168, 8.251, 7.257]], "N": [[10.698, 7.721, 2.366], [1.148, 4.568, 1.541], [4.438, 3.638, 0.681], [4.332, 1.496, 2.954], [7.235, 2.862, 6.473], [1.137, 6.866, 9.876], [9.091, 1.258, 5.422]], "O": [[3.392, 8.604, 8.538], [9.527, 7.823, 0.055], [6.402, 4.217, 4.325], [6.61, 0.824, 4.385], [6.251, 1.05, 10.819], [5.708, 9.846, 2.534], [2.686, 7.567, 6.214], [10.129, 10.396, 10.116], [7.393, 6.114, 7.007], [0.275, 2.554, 10.318], [10.769, 8.231, 5.364], [2.431, 3.596, 9.454], [0.599, 10.257, 2.752], [0.232, 2.056, 7.569], [7.21, 4.708, 0.427], [3.054, 1.046, 5.258], [8.809, 1.207, 0.834], [3.071, 9.489, 3.666], [4.776, 6.063, 4.926], [9.454, 7.752, 7.925], [7.765, 9.549, 5.947], [4.176, 9.721, 0.15], [1.776, 1.875, 2.294], [9.544, 5.108, 2.15], [2.471, 6.803, 3.655], [2.386, 0.834, 7.779], [5.193, 10.697, 6.623], [2.286, 5.393, 7.451], [7.874, 9.732, 0.736], [1.418, 9.213, 0.358], [8.14, 2.62, 9.452], [6.449, 7.203, 10.223], [0.696, 9.776, 8.081], [8.486, 0.524, 7.937], [2.433, 1.044, 10.547], [6.862, 7.688, 2.242], [9.628, 4.581, 7.623], [5.93, 4.736, 9.161], [8.861, 10.2, 3.152], [1.02, 2.467, 4.732], [0.745, 10.824, 5.56], [7.059, 2.904, 2.423], [9.809, 5.13, 10.286], [4.274, 7.445, 1.037], [9.109, 4.484, 4.61], [5.567, 8.79, 4.833], [0.753, 5.335, 4.979], [5.364, 5.524, 2.307], [6.532, 9.766, 9.298], [3.688, 6.138, 9.699], [8.109, 7.133, 4.477], [4.817, 6.318, 7.455], [4.189, 3.951, 6.496], [4.952, 2.495, 8.847], [3.235, 3.901, 3.879], [9.76, 2.529, 3.009]], "Y": [[7.057, 0.735, 2.103], [9.559, 6.29, 5.959], [9.352, 3.285, 0.712], [7.564, 5.677, 2.849], [2.412, 9.66, 6.622], [2.646, 10.717, 1.646], [7.997, 5.836, 9.263], [0.659, 4.699, 8.878], [9.823, 9.864, 6.577], [4.506, 7.502, 3.301]]}}, "structure_relaxed_by_dft": {"cubic_cell_side_angstrom": 10.756, "positions_angstrom": {"Al": [[2.69, 2.168, 3.812], [3.113, 6.869, 7.79], [1.503, 1.541, 6.249]], "Hf": [[10.429, 0.871, 3.909], [0.018, 6.2, 0.905], [0.175, 4.167, 3.436], [6.977, 0.7, 6.323], [6.033, 8.786, 0.532], [3.973, 4.281, 8.395], [8.04, 0.3, 9.91], [7.955, 2.816, 4.391], [4.978, 3.491, 2.733], [8.943, 2.639, 7.474], [2.885, 7.953, 10.385], [6.161, 3.018, 10.282], [2.824, 5.476, 5.279], [0.887, 0.889, 9.218], [5.193, 5.694, 0.265], [5.919, 4.837, 6.144], [1.116, 8.243, 3.777], [4.619, 10.729, 4.287], [7.347, 8.813, 3.902], [2.235, 3.078, 0.623], [9.89, 9.356, 1.399], [10.644, 8.324, 9.292]], "La": [[4.395, 0.317, 9.055], [6.102, 8.166, 7.243]], "N": [[10.602, 7.672, 2.36], [1.183, 4.557, 1.553], [4.414, 3.629, 0.654], [4.268, 1.475, 2.884], [7.165, 2.856, 6.454], [1.15, 6.802, 9.776], [9.048, 1.272, 5.416]], "O": [[3.416, 8.552, 8.468], [9.462, 7.763, 0.046], [6.34, 4.153, 4.292], [6.555, 0.871, 4.365], [6.218, 1.044, 0.011], [5.671, 9.785, 2.527], [2.625, 7.516, 6.171], [10.058, 10.34, 10.011], [7.325, 6.091, 6.97], [0.276, 2.533, 10.266], [10.642, 8.182, 5.327], [2.419, 3.542, 9.398], [0.609, 10.159, 2.731], [0.248, 2.067, 7.526], [7.161, 4.721, 0.41], [3.042, 1.056, 5.219], [8.816, 1.139, 0.869], [3.041, 9.427, 3.695], [4.761, 6.024, 4.888], [9.379, 7.704, 7.879], [7.704, 9.504, 5.918], [4.142, 9.659, 0.168], [1.696, 1.86, 2.306], [9.502, 5.066, 2.128], [2.456, 6.747, 3.609], [2.393, 0.853, 7.728], [5.104, 10.619, 6.577], [2.248, 5.321, 7.395], [7.83, 9.66, 0.735], [1.375, 9.163, 0.309], [8.109, 2.562, 9.428], [6.383, 7.178, 10.108], [0.741, 9.714, 8.021], [8.422, 0.527, 7.881], [2.435, 1.03, 10.496], [6.833, 7.644, 2.211], [9.529, 4.562, 7.585], [5.914, 4.707, 9.06], [8.813, 10.148, 3.162], [1.016, 2.484, 4.722], [0.761, 0.004, 5.515], [7.029, 2.901, 2.353], [9.755, 5.081, 10.229], [4.254, 7.396, 1.032], [9.046, 4.47, 4.57], [5.524, 8.742, 4.809], [0.744, 5.327, 4.954], [5.329, 5.488, 2.294], [6.5, 9.72, 9.212], [3.652, 6.095, 9.626], [8.027, 7.07, 4.462], [4.724, 6.234, 7.386], [4.14, 3.887, 6.427], [4.953, 2.469, 8.773], [3.201, 3.883, 3.838], [9.68, 2.504, 3.004]], "Y": [[7.024, 0.725, 2.089], [9.492, 6.257, 5.927], [9.282, 3.242, 0.723], [7.531, 5.634, 2.824], [2.473, 9.634, 6.537], [2.624, 10.648, 1.653], [7.978, 5.848, 9.201], [0.636, 4.623, 8.813], [9.77, 9.818, 6.554], [4.481, 7.449, 3.281]]}}, "run_times": ["melt and quench on the learned potential PET-MAD-S 1.6 (with VASP's single points, to correct its pressure), 6 runs (97 to 102 atoms): 9,643 to 15,105 s each on 4 vCPUs (AMD EPYC).", "r²SCAN+rVV10 relaxation in VASP, 6 runs (97 to 102 atoms): 515 to 1,699 s each on 16 vCPUs (AMD EPYC).", "r²SCAN response to a field in VASP, 4 runs (97 to 102 atoms): 1,265 to 4,126 s each on 16 vCPUs (AMD EPYC, Intel Xeon).", "r²SCAN+rVV10 force constants in VASP, 4 runs (97 to 102 atoms): 705 to 2,020 s each on 16 vCPUs (AMD EPYC).", "r²SCAN+rVV10 elastic constants in VASP, 6 runs (97 to 102 atoms): 1,229 to 3,294 s each on 16 vCPUs (AMD EPYC).", "HSE06 levels in VASP, 4 runs (97 to 102 atoms): 317 to 450 s each on 16 vCPUs (AMD EPYC).", "r²SCAN optical spectrum in VASP, 4 runs (97 to 102 atoms): 793 to 1,290 s each on 16 vCPUs (AMD EPYC, Intel Xeon)."]}